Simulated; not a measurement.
{"formula": "Zn2Sn2As3P", "space_group": "C2", "property": "Raman spectrum", "method": {"name": "harmonic modes at Γ, from force constants by displacements in r²SCAN+rVV10, and Born charges and Raman tensors by perturbation theory in r²SCAN, with Placzek's formula for a powder's areas at 532 nm and 300 K, off resonance", "program": "The DFT code, with our own scripts for the modes, their symmetries and their areas", "known_error": "In our tests on 40 insulators, half of 110 measured Raman lines were met within 1.4%, and nine in ten within 7%."}, "notes": ["Strongest means of largest area. Widths aren't calculated, and a narrow line may stand taller.", "Stability away from Γ wasn't calculated.", "The values leave out spin–orbit coupling."], "caution": "Some of these results are doubtful; see the notes after them.", "structure": {"cell": {"a": 12.963, "b": 5.793, "c": 5.776, "beta": 116.41}, "sites": [["Zn", "4c", 0.1207, 0, 0.8608], ["Sn", "4c", 0.1243, 0.4877, 0.3778], ["As", "2a", 0, 0.7659, 0], ["As", "4c", 0.25, 0.7416, 0.7769], ["P", "2b", 0, 0.2249, 0.5]], "relaxed_in": "r²SCAN+rVV10", "starting_structure": "a calculated one from the Open Quantum Materials Database"}, "values": {"lines_allowed_by_symmetry": 21, "strongest_line_cm-1": null, "strongest_line_percent_of_area": null, "strongest_line_efficiency_1e-9_per_cm_per_sr": null, "total_efficiency_1e-9_per_cm_per_sr": null, "lines": [{"frequency_cm-1": 68, "symmetry": "A", "area_percent_of_strongest": null, "kinetic_energy_and_motion": "Sn 37%, As 30%, Zn 30%"}, {"frequency_cm-1": 68, "symmetry": "B", "area_percent_of_strongest": null, "kinetic_energy_and_motion": "Sn 35%, Zn 31%, As 31%"}, {"frequency_cm-1": 86, "symmetry": "B", "area_percent_of_strongest": null, "kinetic_energy_and_motion": "Zn 40%, Sn 35%, As 21%"}, {"frequency_cm-1": 91, "symmetry": "A", "area_percent_of_strongest": null, "kinetic_energy_and_motion": "Sn 42%, Zn 34%, As 21%"}, {"frequency_cm-1": 94, "symmetry": "A", "area_percent_of_strongest": null, "kinetic_energy_and_motion": "As 37%, Zn 32%, Sn 31%"}, {"frequency_cm-1": 100, "symmetry": "B", "area_percent_of_strongest": null, "kinetic_energy_and_motion": "Sn 36%, Zn 36%, As 21%"}, {"frequency_cm-1": 168, "symmetry": "B", "area_percent_of_strongest": null, "kinetic_energy_and_motion": "Zn 70%, Sn 30%; stretches Zn–As"}, {"frequency_cm-1": 170, "symmetry": "A", "area_percent_of_strongest": null, "kinetic_energy_and_motion": "Zn 66%, Sn 34%"}, {"frequency_cm-1": 196, "symmetry": "A", "area_percent_of_strongest": null, "kinetic_energy_and_motion": "Sn 49%, Zn 43%"}, {"frequency_cm-1": 199, "symmetry": "B", "area_percent_of_strongest": null, "kinetic_energy_and_motion": "As 85%"}, {"frequency_cm-1": 200, "symmetry": "A", "area_percent_of_strongest": null, "kinetic_energy_and_motion": "As 79%"}, {"frequency_cm-1": 214, "symmetry": "B", "area_percent_of_strongest": null, "kinetic_energy_and_motion": "As 84%"}, {"frequency_cm-1": 227, "symmetry": "A", "area_percent_of_strongest": null, "kinetic_energy_and_motion": "As 60%, Zn 40%; stretches Zn–As"}, {"frequency_cm-1": 230, "symmetry": "B", "area_percent_of_strongest": null, "kinetic_energy_and_motion": "As 61%, Sn 28%"}, {"frequency_cm-1": 232, "symmetry": "A", "area_percent_of_strongest": null, "kinetic_energy_and_motion": "As 64%, Sn 35%"}, {"frequency_cm-1": 232, "symmetry": "B", "area_percent_of_strongest": null, "kinetic_energy_and_motion": "As 60%, Sn 23%, Zn 17%; stretches Zn–As"}, {"frequency_cm-1": 235, "symmetry": "A", "area_percent_of_strongest": null, "kinetic_energy_and_motion": "As 64%, Sn 22%; stretches Zn–As"}, {"frequency_cm-1": 236, "symmetry": "B", "area_percent_of_strongest": null, "kinetic_energy_and_motion": "As 62%, Zn 23%; stretches Zn–As"}, {"frequency_cm-1": 322, "symmetry": "B", "area_percent_of_strongest": null, "kinetic_energy_and_motion": "P 81%, Zn 17%; stretches Zn–P"}, {"frequency_cm-1": 324, "symmetry": "A", "area_percent_of_strongest": null, "kinetic_energy_and_motion": "P 83%; stretches Zn–P"}, {"frequency_cm-1": 327, "symmetry": "B", "area_percent_of_strongest": null, "kinetic_energy_and_motion": "P 87%"}], "optical_modes_by_where_symmetry_allows_them": {"Raman and infrared": "10A + 11B"}, "mean_electronic_permittivity": 12.64}, "ground_state": {"method": "r²SCAN+rVV10", "program": "dft", "energy_above_hull_meV_per_atom": 2, "magnetic_order": "none"}, "notes_on_the_results": {"notes": ["In r²SCAN+rVV10 the least direct gap is only 0.57 eV, which is too small for us to rely on a response of third order.", "The program's own bound on the numerical error of the Raman tensors, in r²SCAN, stayed over a quarter of their largest entry on the meshes that were tried. That happens where the bands are light and the gap is narrow, and here the gap on the k-mesh is about 0.6 eV. So the lines' areas are unsettled, and nothing that rests on them counts as a value.", "By the unsettled areas, the line of largest area, at 200 cm⁻¹ and of symmetry A, has an efficiency of 10044 × 10⁻⁹ per cm and steradian, and 28% of the area of all the transverse lines. Together, they have 36511 in the same unit.", "The Raman tensors hadn't settled with the k-points and the real-space grids. The DFT code bounds their error by 26% of the largest entry, and a strength goes as their square.", "With a least direct gap of only 0.57 eV in r²SCAN+rVV10, the Raman strengths are rough, and in our test a gap of 1.2 eV gave ZnO the wrong strongest line. They grow fast as a gap narrows, so any error in the gap shows in them, and a laser of 2.33 eV that is near the real gap, or above it, gives other strengths, by resonance.", "Polar modes are given at their transverse frequencies, with only the Raman area that is scattered within about 15 cm⁻¹ of those. Their longitudinal and oblique waves scatter at other frequencies, up to 336 cm⁻¹, and are left out of the lines, the total and the shares.", "The remaining notes are on the crystal's structure and ground state.", "At its size, the gap in r²SCAN+rVV10 is typically 20 to 40% too narrow, by our tests, and can be under half the real one."]}, "run_times": {"this_property": ["r²SCAN+rVV10 finite-difference Γ-point phonons with their ground state (8 atoms, 200 k-points): 15 min on 16 vCPUs (Intel Xeon).", "r²SCAN DFPT permittivity and Born charges with their ground state (8 atoms, 200 k-points, 6,240-point non-uniform k-mesh for the field's response in a reduced basis): 62 min on 32 vCPUs (Intel Xeon).", "r²SCAN DFPT Raman tensors and χ⁽²⁾ with their ground state, 2 runs (8 atoms, 12×12×12 non-uniform k-mesh for the field's response in a reduced basis): 1.9 h (6×6×6 k-mesh) and 2.1 h (4×4×4 k-mesh) on 16 vCPUs (AMD EPYC).", "Together these used 102 vCPU-hours."]}}